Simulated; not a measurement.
{"material": "SrRh2Ge2", "space_group": "I4/mmm (139)", "method": "Plane-wave PAW DFT in our DFT code, on a perfect, fully ordered crystal, which may really be disordered, or stable only at another pressure or temperature. The main method, r²SCAN, relaxed it at 0 K within its space group, and searched its primitive cell for a lower electronic or magnetic state. Its Fermi surface is in r²SCAN, PBEsol, LAK (the meta-GGA of Lebeda, Aschebrock and Kümmel), HSE06 and r²SCAN with spin–orbit coupling, all from that structure and any moments, with no further search. Spin–orbit coupling is left out unless it's named. The interpolated bands were cut into sheets at a row of energies, for a thermal mean at 295 K, and Chambers's formula was summed over the electrons' semiclassical orbits on them, without magnetic breakdown. Except in any section on phonons, the scattering isn't calculated. Every state is assumed to have either the same mean free path λ or the same relaxation time, whose size then cancels from the weak-field Hall coefficient.", "definitions": "The Hall tensor R is that of E = (R B) × J, and is negative for electrons. Its mean is a third of its trace. The Hall density is 1/|eR|, from that mean, and counts the carriers only for a single round pocket. ρλ is the resistivity times an equal path, and its mean is that of the mean conductivity. The Hall mobility is the size of the mean R over the mean resistivity, so in an anisotropic metal it mixes directions. It's left out where the anisotropy is extreme, or puts it above the mobility for every choice of axes. The ballistic conductance is per area of the named plane. x lies along a, y in the plane of a and b, and z at right angles to both.", "tests": "Our tests, as shares of a Hall tensor's largest component (or of 0.5e-10 m³/C, if that is more), for assumed scattering: in the main method, finer meshes and sheets moved about 4,000 metals' tensors at 0 K by a median 0.3%, about one in 100 by over 10%, and the worst by 56%. Our own sum over the triangles stands in for the orbits where the usual sheets failed, where ρλ differs over tenfold between directions, or where the tensors at 0 and 295 K lie very far apart. In PBEsol, VASP with BoltzTraP2 repeated 131 cells of up to 8 atoms within a median 2.5% for equal paths and 5% for equal times, though a tenth were over about 20% off, and the worst 73%. The finer settings moved the mean transverse magnetoresistance at 100 T nm by a median 0.3% of itself and up to 20%, where it's over 0.001%. HSE06's k-mesh is twice as coarse as the others', and neither it nor the phonons' meshes were tested.", "lab_check": "Our Hall coefficients missed their lab check, which was fixed beforehand for equal paths. In 15 nonmagnetic compounds at room temperature, two of them silicides and none an aluminide, the main method's differed from the measured ones by a median 59%, with one sign wrong, and 5 of 14 elements' signs were wrong too. For equal times the compounds' differed by 57%, with no sign wrong. With the phonons' own scattering they differed by 39%, with no sign wrong, in the 14 that gave a value. Most of the measurements are of films or were read off figures, and three doubtful ones were left out. Other studies of three of our worst misses, which we looked for only afterwards, differ from those used by up to tenfold and lie nearer to ours, so these figures may overstate our errors up to twofold.", "series": ["Crystals in I4/mmm with 2 Ge, 2 Rh and 1 X in the primitive cell: Hall coefficients", "Crystals in I4/mmm with 2 Ge, 1 Sr and 2 X in the primitive cell: Hall coefficients", "Crystals in I4/mmm with 2 Rh, 1 Sr and 2 X in the primitive cell: Hall coefficients"], "doubts": ["Some of these results are doubtful; see the notes after them."], "with_the_phonons'_scattering": "Its phonons weren't calculated, so its stability is unchecked too.", "Hall_coefficient_at_295_K_for_assumed_scattering_1e-10_m3_C": {"r²SCAN": {"equal_mean_free_paths": {"field along a": 2.95, "field along c": -10.0, "mean": -1.38}, "equal_relaxation_times": {"field along a": 4.82, "field along c": -4.32, "mean": 1.77}}, "PBEsol": {"equal_mean_free_paths": {"field along a": 2.69, "field along c": -9.69, "mean": -1.44}, "equal_relaxation_times": {"field along a": 4.72, "field along c": -4.45, "mean": 1.66}}, "LAK": {"equal_mean_free_paths": {"field along a": 2.92, "field along c": -9.97, "mean": -1.38}, "equal_relaxation_times": {"field along a": 4.88, "field along c": -3.82, "mean": 1.98}}, "HSE06": {"equal_mean_free_paths": {"field along a": 3.14, "field along c": -4.79, "mean": 0.493}, "equal_relaxation_times": {"field along a": 5.11, "field along c": -1.44, "mean": 2.92}}, "r²SCAN with spin–orbit coupling": {"equal_mean_free_paths": {"field along a": 3.05, "field along c": -9.93, "mean": -1.27}, "equal_relaxation_times": {"field along a": 4.97, "field along c": -4.37, "mean": 1.86}}}, "its_mean_for_equal_paths": {"sign": "The methods disagree on its sign.", "range_across_methods_1e-10_m3_C": 1.93, "as_percent_of_their_mean_size": 160.0, "equal_times_give_the_opposite_sign_in": ["r²SCAN", "PBEsol", "LAK", "r²SCAN with spin–orbit coupling"]}, "from_that_mean": {"HSE06": {"sign": "as of holes", "Hall_density_1e22_per_cm3": 12.7, "Hall_density_per_atom": 2.42, "Hall_mobility_for_each_nm_of_path_cm2_V_s": 0.223}}, "by_band_in_r²SCAN_for_equal_paths": {"about": "The bands near the Fermi level, upwards in energy, but for those with next to no part. Two that a screw axis sticks together on a face of the zone count as one.", "bands": [{"percent_of_the_conductivity": 53.5, "part_of_the_mean_Hall_coefficient_1e-10_m3_C": 2.61}, {"percent_of_the_conductivity": 46.5, "part_of_the_mean_Hall_coefficient_1e-10_m3_C": -3.99}]}, "magnetoresistance": {"about": "The rise of the resistivity in a field, in % and to no finer than 0.001, for equal paths. It depends only on the field times the path. A mean is over fields and currents along x, y and z. These values have no lab check.", "transverse_mean": {"r²SCAN": {"100 T nm": 0.67, "1000 T nm": 18.0}, "PBEsol": {"100 T nm": 0.68, "1000 T nm": 19.0}, "LAK": {"100 T nm": 0.68, "1000 T nm": 17.0}, "HSE06": {"100 T nm": 0.38, "1000 T nm": 13.0}, "r²SCAN with spin–orbit coupling": {"100 T nm": 0.59, "1000 T nm": 18.0}}, "longitudinal_mean": {"r²SCAN": {"100 T nm": 0.14, "1000 T nm": 3.8}, "PBEsol": {"100 T nm": 0.14, "1000 T nm": 4.0}, "LAK": {"100 T nm": 0.13, "1000 T nm": 3.8}, "HSE06": {"100 T nm": 0.11, "1000 T nm": 3.6}, "r²SCAN with spin–orbit coupling": {"100 T nm": 0.11, "1000 T nm": 3.7}}, "in_r²SCAN_at_100_T_nm": {"field along x": {"current along x": 0.15, "current along y": 0.36, "current along z": 0.85}, "field along y": {"current along x": 0.36, "current along y": 0.15, "current along z": 0.85}, "field along z": {"current along x": 0.79, "current along y": 0.79, "current along z": 0.12}}}, "Fermi_surface": {"r²SCAN": {"rho_lambda_1e-16_ohm_m2": {"along a": 24.1, "along c": 16.8, "mean": 21.1}, "mean_speed_1e5_m_s": 7.08, "ballistic_conductance_1e15_S_m2": {"(001)": 0.398, "(100)": 0.32, "(110)": 0.319, "(101)": 0.346, "(111)": 0.328}}, "PBEsol": {"rho_lambda_1e-16_ohm_m2": {"along a": 23.9, "along c": 16.3, "mean": 20.7}, "mean_speed_1e5_m_s": 6.62, "ballistic_conductance_1e15_S_m2": {"(001)": 0.41, "(100)": 0.324, "(110)": 0.325, "(101)": 0.351, "(111)": 0.333}}, "LAK": {"rho_lambda_1e-16_ohm_m2": {"along a": 24.3, "along c": 16.7, "mean": 21.1}, "mean_speed_1e5_m_s": 7.21, "ballistic_conductance_1e15_S_m2": {"(001)": 0.402, "(100)": 0.319, "(110)": 0.318, "(101)": 0.345, "(111)": 0.326}}, "HSE06": {"rho_lambda_1e-16_ohm_m2": {"along a": 26.8, "along c": 16.5, "mean": 22.2}, "mean_speed_1e5_m_s": 8.55, "ballistic_conductance_1e15_S_m2": {"(001)": 0.405, "(100)": 0.295, "(110)": 0.293, "(101)": 0.325, "(111)": 0.304}}, "r²SCAN with spin–orbit coupling": {"rho_lambda_1e-16_ohm_m2": {"along a": 24.1, "along c": 17.0, "mean": 21.1}, "mean_speed_1e5_m_s": 7.01, "ballistic_conductance_1e15_S_m2": {"(001)": 0.396, "(100)": 0.32, "(110)": 0.319, "(101)": 0.346, "(111)": 0.327}}}, "at_0_K": {"Hall_coefficient_1e-10_m3_C": {"r²SCAN": {"equal_mean_free_paths": {"field along a": 2.95, "field along c": -10.0, "mean": -1.38}, "equal_relaxation_times": {"field along a": 4.8, "field along c": -4.48, "mean": 1.71}}}, "largest_change_of_a_component_with_finer_meshes_and_sheets_in_r²SCAN": {"equal_mean_free_paths": {"1e-10_m3_C": 0.003, "percent_of_the_largest_component": 0.0}, "equal_relaxation_times": {"1e-10_m3_C": 0.004, "percent_of_the_largest_component": 0.1}}}, "copper_calculated_likewise": {"Hall_coefficient_at_295_K_1e-10_m3_C": {"with_the_phonons'_scattering": {"r²SCAN": -0.399, "PBEsol": -0.389, "RPBE": -0.477}, "equal_mean_free_paths": {"r²SCAN": -0.357, "PBEsol": -0.358, "LAK": -0.35, "HSE06": -0.375}, "equal_relaxation_times": {"r²SCAN": -0.452, "PBEsol": -0.453, "LAK": -0.444, "HSE06": -0.472}}, "transverse_magnetoresistance_at_100_T_nm_percent": {"r²SCAN": 0.027, "PBEsol": 0.027, "LAK": 0.027, "HSE06": 0.028}}, "structure_in_r²SCAN": {"conventional_cell": {"lengths_A": [4.1892, 4.1892, 10.8767], "angles_deg": [90.0, 90.0, 90.0]}, "primitive_vectors_A": [[-2.0946, 2.0946, 5.4384], [2.0946, -2.0946, 5.4384], [2.0946, 2.0946, -5.4384]], "fractional_sites": [["Sr", 0.0, 0.0, 0.0], ["Rh", 0.75, 0.25, 0.5], ["Rh", 0.25, 0.75, 0.5], ["Ge", 0.3663, 0.3663, 0.0], ["Ge", 0.6337, 0.6337, 0.0]]}, "notes_on_the_results": {"doubts": ["In HSE06 the program warned of a possible lower state, with a gap or unpaired spins, though true metals can get that warning too. None was searched for.", "The mean Hall coefficient's sign depends on the scattering: r²SCAN's for equal paths is the opposite of that for equal times, and so may be wrong.", "In r²SCAN its bands' parts of the mean Hall coefficient for equal paths nearly cancel, so unequal scattering could change even its sign."]}, "run_times": ["r²SCAN relaxation of the crystal, with a search for lower electronic states, in our DFT code (5 atoms): 467 s on 32 vCPUs (Intel Xeon).", "r²SCAN Fermi sheets at 295 K, with their orbits in a magnetic field, in our DFT code (5 atoms): 96 s on 16 vCPUs (Intel Xeon).", "r²SCAN Fermi sheets at 0 K, with their orbits in a magnetic field, in our DFT code, 2 runs (5 atoms): 17 to 71 s each on 16 vCPUs (AMD EPYC, Intel Xeon).", "PBEsol Fermi sheets at 295 K, with their orbits in a magnetic field, in our DFT code (5 atoms): 61 s on 16 vCPUs (Intel Xeon).", "LAK Fermi sheets at 295 K, with their orbits in a magnetic field, in our DFT code (5 atoms): 129 s on 16 vCPUs (Intel Xeon).", "HSE06 Fermi sheets at 295 K, with their orbits in a magnetic field, in our DFT code (5 atoms): 168 s on 16 vCPUs (Intel Xeon).", "r²SCAN with spin–orbit coupling Fermi sheets at 295 K, with their orbits in a magnetic field, in our DFT code (5 atoms): 68 s on 16 vCPUs (AMD EPYC)."]}